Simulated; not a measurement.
{"formula": "BiMg2FeO6", "space_group": "R3", "property": "electronic permittivity and Born charges", "method": {"name": "HSE06 perturbation theory, with the ions held, on the structure from r²SCAN+U (U = 2.5 eV on Fe), in its magnetic order and averaged over that order's domains", "program": "dft", "known_error": "In our tests of HSE06 on 15 magnetic insulators, beside four in which it gave no value or didn't finish, the electronic permittivity was typically 6% from the measured one, and no crystal's mean error was much over 10%, except in two compounds of Eu, whose values were 20 and 51% too high."}, "notes": ["The indices and the reflectance, at normal incidence, hold well below the gap and above the vibrations, and the polarisability is by Clausius and Mossotti's relation. A single permittivity is a mean over directions, and the single index and the reflectance follow from the mean electronic permittivity. The principal indices are listed lowest first, and the birefringence is their spread.", "Tensors have x along a and y in the plane of a and b, and a Born tensor is that of the atom at its site's listed position, with a row for each direction of the field. An element's sites are numbered in the structure's order.", "The structure's stability wasn't tested in HSE06.", "The values leave out spin–orbit coupling.", "The remaining notes are on the crystal's structure and ground state.", "In our tests on oxides, the gap in r²SCAN with a U missed measured ones by 0.5 eV on average, and was about as often too wide as too narrow.", "r²SCAN+U can choose the wrong magnetic order, or give one to a crystal that really has none."], "caution": "Some of these results are doubtful; see the notes after them.", "structure": {"cell": {"a": 5.235, "c": 14.054}, "sites": [["Bi", "3a", 0, 0, 0], ["Mg", "3a", 0, 0, 0.2082], ["Mg", "3a", 0, 0, 0.7088], ["Fe", "3a", 0, 0, 0.4973], ["O", "9b", 0.0091, 0.6986, 0.1042], ["O", "9b", 0.0391, 0.3707, 0.2687]], "relaxed_in": "r²SCAN+U (U = 2.5 eV on Fe)", "starting_structure": "a calculated one from the Alexandria database"}, "values": {"electronic_permittivity": 4.77, "refractive_index": 2.18, "principal_refractive_indices": [2.181, 2.184, 2.184], "birefringence": 0.003, "reflectance_below_the_gap": 0.138, "electronic_polarisability_Å3_per_formula_unit": 14.8, "electronic_permittivity_tensor": [[4.77, 0, 0], [0, 4.77, 0], [0, 0, 4.76]], "born_charges_e": [{"site": "Bi", "mean": 4.97, "tensor": [[4.92, -0.81, 0], [0.81, 4.92, 0], [0, 0, 5.06]]}, {"site": "Mg1", "mean": 2.12, "tensor": [[2.11, -0.38, 0], [0.38, 2.11, 0], [0, 0, 2.14]]}, {"site": "Mg2", "mean": 2.07, "tensor": [[2.2, 0.24, 0], [-0.24, 2.2, 0], [0, 0, 1.8]]}, {"site": "Fe", "mean": 4.06, "tensor": [[4.04, 0.92, 0], [-0.92, 4.04, 0], [0, 0, 4.11]]}, {"site": "O1", "mean": -2.24, "tensor": [[-2.54, 0.37, -0.74], [0.34, -1.99, 0.24], [-0.83, 0.18, -2.18]]}, {"site": "O2", "mean": -2.17, "tensor": [[-2.19, -0.2, 0.57], [-0.19, -2.12, 0.21], [0.69, 0.16, -2.19]]}]}, "ground_state": {"method": "r²SCAN+U", "program": "dft", "energy_above_hull_meV_per_atom": 21, "magnetic_order": "antiferromagnetic"}, "notes_on_the_results": {"notes": ["The field's k-mesh was a little too coarse. So HSE06's response is corrected by half of the change that PBEsol+U shows from that mesh to a converged one, since HSE06's electronic permittivity changed by about that share in our tests. Uncorrected, the mean electronic permittivity is 4.70."]}, "run_times": {"this_property": ["HSE06 single point (20 atoms, 24 k-points, spin-polarised): 58 s on 16 vCPUs (AMD EPYC).", "HSE06 DFPT permittivity and Born charges with their ground state (20 atoms, 24 k-points, spin-polarised): 20 min on 32 vCPUs (AMD EPYC).", "PBEsol+U single point, 2 runs (20 atoms, spin-polarised): 20 s (48 k-points) and 64 s (168 k-points) on 4 vCPUs (Intel Xeon 6975P-C).", "PBEsol+U single point with band energies, 2 runs (20 atoms, 168 k-points, spin-polarised): 2.0 min (bands at 29 k-points) and 2.5 min (bands at 154 k-points) on 4 vCPUs (Intel Xeon).", "PBEsol+U DFPT permittivity and Born charges with their ground state (20 atoms, 24 k-points, spin-polarised): 3.0 min on 16 vCPUs (AMD EPYC).", "PBEsol+U DFPT permittivity and Born charges with their ground state (20 atoms, 96 k-points, 384-point k-mesh for the field's response in a reduced basis, spin-polarised): 3.6 min on one H100 GPU.", "Together these used 12 vCPU-hours and 3.6 min of an H100."]}}